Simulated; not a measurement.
{"material": "Ag(001) on LaScO₃(001) (orthorhombic perovskite structure)", "family": "metal films on oxides and halides", "design": {"metal": "Ag(001)", "substrate": "LaScO3(001)"}, "interface": "Ag(001) on LaScO₃(001) (orthorhombic perovskite structure)", "metal_structure": "fcc", "model": "A clean film on a clean face, at 0 K. It is strained to a common cell with at least six of its atoms to a layer, and never to a smaller one or a multiple of that, even where the two lattices match, so it usually meets the face at many different sites. The work of adhesion is the work to part them, or twice the metal's surface energy if that is less. The contact angle follows from it by the Young–Dupré equation.", "method": "r²SCAN+rVV10 with PAW at 450 eV, in the DFT code. The learned potential PET-MAD searched for the face's reconstruction and the film's placing, and DFT relaxed the lowest that it found, with the ceramic's lower half held and the film's outer layers rigid. There is no dipole correction. Each material's crystal and surface energy, and an insulator's band edges, were calculated once beforehand, and aren't among this design's timed runs.", "check_against_measurements": {"summary": "The work of adhesion was compared with published wetting, mostly read at second hand (Harding 1970, Ogino 1973, Li 1992, Gladkikh 2015, and others). Nearly all is of liquid drops, whose works were divided by 0.78, the median ratio of the liquids' measured tensions to the calculated surface energies. On 46 pairs, changes were 0.73 J/m² off, against 0.84 for predicting none, but changes of substrate alone were no better than predicting none, and Fe, Co and Ni on silica came out about 1 J/m² too low. So the least change is supported only for a change of metal. A single contact angle, fitted to all pairs, does better, at 0.60. Pairs that reacted in the laboratory were left out, though some are allowed here, such as Ti on MgO. The angle was not scored, and the height and the barrier are unchecked. Three pairs that were found later, on Y₂O₃ and BaTiO₃, were missed by 0.4 to 0.6 J/m², and leave those figures nearly as they are. Only 16 of the listed crystals were compared, so the rest are unchecked, as are films of Sb, Bi and compounds.", "properties": {"work of adhesion": {"bar": "missed, with an error in a change of 0.73 J/m² where at most 0.45 was allowed, and 73% of signs right where 80% were needed", "least_change_taken_as_resolved": "0.8 J/m²"}}, "failed": {"a work of adhesion's change between two substrates": "an error in a change of 0.68 J/m², against a bar of 0.45 and 0.60 for predicting no change"}}, "known_limit": "The work to part is the strained film's, while the metal's surface energy is the unstrained one. The contact angle, the cap on the work of adhesion and any interface energy therefore mix the two, and may be biased where the strain changes the film's area by over 5%, as it does in this cell. The size of that bias wasn't calculated.", "caution": "Some of these results are doubtful; see the notes after them.", "work_of_adhesion_J_per_m2": 0.98, "work_to_part_J_per_m2": 0.98, "work_to_part_before_sides_relax_J_per_m2": 1.07, "work_to_part_by_PET_MAD_J_per_m2": 0.78, "given_back_as_sides_relax_J_per_m2": {"film": 0.02, "ceramic": 0.06}, "contact_angle_degrees": 104, "metal_surface_energy_J_per_m2": 1.29, "ceramic_surface_energy_mean_of_both_faces_J_per_m2": 1.52, "first_layer_above_highest_ceramic_atom_angstrom": 2.33, "first_layer_to_nearest_ceramic_atom": {"Ag–O": {"least_angstrom": 2.24, "mean_angstrom": 2.95, "film_atoms": 6, "film_atoms_near_the_least": 2, "near_means_within_angstrom": 0.35}, "Ag–La": {"least_angstrom": 3.29, "mean_angstrom": 3.67, "film_atoms": 6, "film_atoms_near_the_least": 2, "near_means_within_angstrom": 0.35}, "Ag–Sc": {"least_angstrom": 3.43, "mean_angstrom": 3.8, "film_atoms": 6, "film_atoms_near_the_least": 4, "near_means_within_angstrom": 0.35}}, "in_the_top_angstrom_of_a_cell_of_the_bare_face": "3 O, 2 La and 2 Sc", "area_angstrom2": 46.6, "film_principal_strains": [0.0021, -0.0664], "angle_as_laid_between_film_shortest_in_plane_bond_and_face_shortest_repeat_degrees": 0.0, "k_mesh": [5, 3, 1], "electron_barrier_with_HSE06_edges_eV": 2.69, "ceramic_HSE06_gap_on_its_mesh_eV": 5.86, "barrier_range_over_the_middle_atoms_eV": 0.38, "barrier_definition": "The bulk's HSE06 conduction edge, lined up on the electrostatic potential at the slab's middle atoms, less the slab's r²SCAN+rVV10 Fermi level. The range is the span of those atoms' line-ups. That span is between single sites of a thin, relaxed slab, and isn't the mean's error. In 173 test designs the innermost atoms alone moved the mean by at most about 0.25 eV.", "bulk_HSE06_and_r2SCAN_edges_seconds_on_16_CPUs": 309, "crystals": ["LaScO₃ is indexed in Pnma, with a = 5.776 Å, b = 8.071 Å, c = 5.665 Å, as DFT relaxed it. It started from the Crystallography Open Database's entry 1532823, which PET-MAD relaxed first."], "structure_relaxed_by_PET_MAD": {"cell_angstrom": [[5.776, 0.0, 0.0], [0.0, 8.071, 0.0], [0.0, 0.0, 30.113]], "elements": ["O", "O", "O", "La", "Sc", "Sc", "La", "O", "O", "O", "O", "O", "O", "La", "Sc", "Sc", "La", "O", "O", "O", "O", "O", "O", "La", "Sc", "Sc", "La", "O", "O", "O", "O", "O", "O", "La", "Sc", "Sc", "La", "O", "O", "O", "Ag", "Ag", "Ag", "Ag", "Ag", "Ag", "Ag", "Ag", "Ag", "Ag", "Ag", "Ag", "Ag", "Ag", "Ag", "Ag", "Ag", "Ag", "Ag", "Ag", "Ag", "Ag", "Ag", "Ag"], "positions_angstrom": [[3.713, 4.114, 5.5], [3.713, 8.003, 5.502], [0.271, 2.022, 5.806], [2.697, 6.058, 6.321], [5.529, 0.083, 6.372], [5.529, 3.96, 6.371], [2.684, 2.023, 6.149], [0.149, 6.058, 6.53], [1.631, 3.757, 7.514], [1.63, 0.295, 7.516], [4.666, 3.684, 8.126], [4.666, 0.357, 8.128], [3.124, 6.056, 8.607], [0.253, 2.021, 9.157], [2.876, 8.07, 9.166], [2.877, 4.042, 9.165], [5.584, 6.056, 9.18], [2.703, 2.02, 9.693], [1.18, 4.453, 10.339], [1.18, 7.654, 10.339], [4.077, 4.46, 10.868], [4.078, 7.649, 10.866], [5.574, 2.021, 11.486], [2.654, 6.057, 11.968], [5.769, 8.079, 12.047], [5.77, 4.033, 12.048], [3.159, 2.025, 12.027], [0.212, 6.057, 12.595], [1.828, 3.719, 13.029], [1.831, 0.323, 13.024], [4.589, 3.687, 13.761], [4.589, 0.351, 13.764], [3.057, 6.057, 14.51], [5.503, 2.017, 15.24], [2.68, 0.066, 14.785], [2.679, 3.978, 14.79], [5.509, 6.057, 14.876], [3.06, 2.021, 15.38], [0.884, 4.166, 15.696], [0.883, 7.951, 15.692], [4.171, 7.576, 17.909], [4.172, 4.696, 17.914], [5.65, 10.17, 18.502], [7.067, 7.602, 17.884], [7.076, 4.637, 17.879], [8.585, 10.162, 18.194], [7.14, 8.714, 20.426], [5.659, 6.131, 19.99], [7.135, 3.553, 20.433], [4.212, 8.713, 20.465], [2.724, 6.13, 19.968], [4.205, 3.55, 20.463], [5.674, 7.478, 22.575], [5.674, 4.787, 22.575], [5.674, 10.168, 22.575], [8.562, 7.478, 22.575], [8.562, 4.787, 22.575], [8.562, 10.168, 22.575], [7.118, 8.823, 24.612], [7.118, 6.132, 24.612], [7.118, 3.442, 24.612], [4.23, 8.823, 24.612], [4.23, 6.132, 24.612], [4.23, 3.442, 24.612]]}, "structure_relaxed_by_DFT": {"cell_angstrom": [[5.776, 0.0, 0.0], [0.0, 8.071, 0.0], [0.0, 0.0, 30.113]], "elements": ["O", "O", "O", "La", "Sc", "Sc", "La", "O", "O", "O", "O", "O", "O", "La", "Sc", "Sc", "La", "O", "O", "O", "O", "O", "O", "La", "Sc", "Sc", "La", "O", "O", "O", "O", "O", "O", "La", "Sc", "Sc", "La", "O", "O", "O", "Ag", "Ag", "Ag", "Ag", "Ag", "Ag", "Ag", "Ag", "Ag", "Ag", "Ag", "Ag", "Ag", "Ag", "Ag", "Ag", "Ag", "Ag", "Ag", "Ag", "Ag", "Ag", "Ag", "Ag"], "positions_angstrom": [[3.713, 4.114, 5.5], [3.713, 8.003, 5.502], [0.271, 2.022, 5.806], [2.697, 6.058, 6.321], [5.529, 0.083, 6.372], [5.529, 3.96, 6.371], [2.684, 2.023, 6.149], [0.149, 6.058, 6.53], [1.631, 3.757, 7.514], [1.63, 0.295, 7.516], [4.666, 3.684, 8.126], [4.666, 0.357, 8.128], [3.124, 6.056, 8.607], [0.253, 2.021, 9.157], [2.876, 8.07, 9.166], [2.877, 4.042, 9.165], [5.584, 6.056, 9.18], [2.703, 2.02, 9.693], [1.18, 4.453, 10.339], [1.18, 7.654, 10.339], [4.079, 4.461, 10.864], [4.079, 7.656, 10.864], [5.596, 2.023, 11.508], [2.672, 6.06, 11.986], [5.776, 8.08, 12.036], [5.776, 4.04, 12.038], [3.151, 2.026, 12.041], [0.197, 6.06, 12.581], [1.819, 3.722, 13.052], [1.822, 0.326, 13.047], [4.587, 3.72, 13.748], [4.588, 0.337, 13.747], [3.055, 6.064, 14.52], [5.554, 2.033, 15.175], [2.703, 0.067, 14.8], [2.702, 3.99, 14.803], [5.535, 6.066, 14.862], [3.074, 2.028, 15.362], [0.891, 4.171, 15.709], [0.889, 7.97, 15.701], [4.165, 7.54, 17.917], [4.163, 4.681, 17.913], [5.636, 10.155, 18.462], [7.062, 7.601, 17.875], [7.065, 4.63, 17.87], [8.58, 10.149, 18.199], [7.127, 8.717, 20.374], [5.65, 6.116, 19.945], [7.127, 3.525, 20.376], [4.202, 8.713, 20.402], [2.702, 6.119, 19.941], [4.202, 3.529, 20.404], [5.67, 7.472, 22.477], [5.67, 4.781, 22.477], [5.67, 10.162, 22.477], [8.558, 7.472, 22.477], [8.558, 4.781, 22.477], [8.558, 10.162, 22.477], [7.114, 8.817, 24.515], [7.114, 6.126, 24.515], [7.114, 3.436, 24.515], [4.226, 8.817, 24.515], [4.226, 6.126, 24.515], [4.226, 3.436, 24.515]]}, "notes_on_the_results": {"warnings": ["The first layer's atoms have moved sideways against one another by 0.7 Å in rms, so that layer has turned or rearranged under the rest of the film, and the results are for that structure. In PET-MAD this placing takes 0.78 J/m² to part, against a median of 0.78 for all 16."]}, "run_times": ["search of a film's placings with PET-MAD (64 atoms): 53 s on 16 vCPUs (AMD EPYC).", "r²SCAN+rVV10 relaxation of a slab, 5 runs (24 to 64 atoms): 31 to 110 s each on 16 vCPUs (AMD EPYC).", "r²SCAN+rVV10 levels of a slab (64 atoms): 68 s on 16 vCPUs (Intel Xeon)."]}